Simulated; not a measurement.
{"defect": "N in place of Si", "place": "1.5 Å into the Si from interface 2, Si(001) under SiO₂", "stack": "SiO₂ on Si(001)", "series": ["N on the Si site of Si in a stack of SiO₂ on Si(001), by its depth at interface 2, Si(001) under SiO₂"], "model": "The clean cell has 258 atoms and is 12.2 × 12.2 Å in the plane. It repeats 18 Å of Si and 12 Å of amorphous SiO₂, with no vacuum. In the plane the Si has r²SCAN's lattice constant (a = 5.444 Å). The film is one small, fully bonded network of about 2.3 g/cm³, which stands in for the glass. The channel's atoms with one, two and three bonds to O number 2, 6 and 2 at interface 1, and 4, 5 and 2 at interface 2. The cell is one of 48 networks that were annealed by switching bonds under a model of springs, with six H atoms on chosen sorts of site. The learned potential PET-MAD relaxed the lowest, and r²SCAN chose among eight for a low energy, a clean gap, a small field in the channel and a usual density. The cell was aged until 47 anneals and pushes with PET-MAD proposed nothing that r²SCAN put 0.01 eV lower. r²SCAN then relaxed its atoms and its period. A real interface has many local structures, and this is only one.", "method": "Plane-wave PAW DFT in our DFT code, with waves that fade out about a cutoff of 510 eV and end at 561, the one k-point (¼, ¼, ¼) and 0.01 eV of Gaussian smearing. The meta-GGA r²SCAN and the screened hybrid HSE06 each relaxed all the atoms, at a fixed lattice. The learned potential PET-MAD, which knows no charge, relaxed 97 starts near this site and proposed 19 forms. Rough neutral single points, and then the relaxed states' orbitals, suggested which charges could be stable with the Fermi level between about -1.6 and 2.7 eV on HSE06's scale below. No charge past ±4 was tried, nor past ±2 in a cell that differs from the clean one only by an O atom or an added H. r²SCAN relaxed the likeliest forms, and some that were built by rule, with the charge +1, 0, −1, −2 or −3. In each charge that it held, it also relaxed any new form among the lowest two that another learned potential found from those forms and 32 or more distortions. That search had two rounds, whose starts and forms are counted together, repeats included. The second had more and other distortions, and handed up to twice as many forms to r²SCAN. HSE06 relaxed the lowest of them and further starts, with the charge +1, 0, −1, −2 or −3. Each charge's lowest state was then solved again, in every functional, with a free spin and a search for lower electronic states. A charge counts only if it stays at the defect. Its periodic images are removed by this study's own solution of Komsa and Pasquarello's model, with a Gaussian charge and a fitted dipole between layers of calculated permittivity, lined up at the far atoms. As a check, HSE06 relaxed each state again in a cell of twice the area, without that search. A layer's band edges are calculated apart, in the same functional on a k-mesh, and lined up by the potential at its inner atoms. They are the bulk material's, and lack a thin layer's confinement, though a monolayer's are those of the lone sheet. A crystal's have r²SCAN's shift from spin–orbit coupling, which nothing else has, and a glass's lie in the tails of its bands. No energy has vibrations or temperature.", "known_errors": "Against 10 measured levels of dangling bonds at Si and SiC under SiO₂, HSE06 was 0.58 eV off on average (28% of the gap). That failed our check, as it did no better between like cases than predicting no change. On Si its +1/0 levels were on average 0.31 eV too low (28%), and its 0/−1 levels 0.13 eV too high (12%). On SiC those of a C adatom over a second-layer C, which may not be the measured centre, were 2.01 eV too high (62%). Against 46 measured levels of main-group defects in bulk crystals, placed in the middle of such stacks' channels, HSE06 gave a value for 43, and was 0.13 eV off on average (7% of the gap). That missed our marks, but beat predicting no change between like cases. Against 24 measured levels of transition metals placed likewise, HSE06 was 0.18 eV off on average (13% of the gap). That passed our check. Against 9 measured levels in insulators, which are less surely assigned, HSE06 gave a value for 7, and was 0.54 eV off on average (8% of the insulator's calculated gap), mostly too low. That missed our marks, but beat predicting no change between like cases. Against 36 measured valence offsets at insulators, HSE06 was 0.73 eV off on average (36% of their size), mostly too low. That missed our marks, but beat predicting no change between like cases. HSE06's isotropic hyperfine couplings were a median of 22% from 9 measured ones. That missed our marks, but beat predicting no change between like cases. This stack's HSE06 barrier for holes from Si into amorphous SiO₂, as a mean over its interfaces, is 0.74 eV (17%) under the median of 4 laboratories' measurements. This stack's HSE06 barrier for electrons from the valence edge of Si into amorphous SiO₂, as a mean over its interfaces, is 0.49 eV (12%) under the median of 2 laboratories' measurements. A 4×4 k-mesh moved r²SCAN's formation energies of seven defects by up to 0.03 eV (about 1%) in a stack on Si that is 12 Å wide, and a Si vacancy's by 0.18 eV (about 5%) in one of 11 Å. The search for forms had one round unless the method says two, and it can miss a lower one, above all in a glass. After one round, a harder search put some charge over 0.1 eV lower in r²SCAN in 18 of 70 random defects, by 0.55 eV on average (19% of those formation energies) and up to 1.3. After two, a third round did so in 8 of 50 others, by 0.47 eV on average (23% of those formation energies) and up to 1.0. A state with fewer than two unpaired electrons had our DFT code's light search for lower electronic states, and its standard one lowered none of 180 such states. In 139 defects, VASP's r²SCAN levels on the same structures differed by 0.02 eV on average (0.8% of the first layer's HSE06 gap).", "notes": ["In r²SCAN charge −1 lies 1.48 eV lower, by its relaxation alone, once the defect has moved to a site nearby, which isn't counted here.", "In r²SCAN charge −3 lies 1.56 eV lower, by its relaxation alone, once the defect has moved to a site nearby, which isn't counted here.", "In HSE06 these atoms have left their sites in the clean stack, by up to 2.6 Å: in charge +1, 0 and −1, N259. The energies and levels of such a charge include that rearrangement.", "In HSE06's charge +1, 0 and −1 the defect's rebonding has left Si26 short of a bond, about 5 Å away and 3.4 Å into the Si from interface 2, Si(001) under SiO₂. In charge 0 an unpaired electron is centred there. A carrier on such an atom counts as staying at the defect, but the place given and the model of the images don't follow it there. ", "At a level outside the gap of Si, one of the two charges would in time give its carrier to those bands. It stays at the defect here, since this thin cell's gap is wider or its own atoms hold it."], "conventions": "Edges, levels and orbitals count from each functional's own valence edge of Si, where that layer comes nearest to the defect. A formation energy has the Fermi level there, and exchanges atoms with N₂ molecules and Si. A solid element has its r²SCAN structure, a dense k-mesh, and no spin unless it's Cr, Mn, Fe, Co or Ni. Atoms keep their numbers in the clean stack. The near atoms' places count from the defect's centre, with z across the layers. Each is at its periodic image nearest that, so a bond may cross the cell's edge. An IAO charge is an atom's charge in our DFT code's intrinsic atomic orbitals. A distortion includes any shift of whole layers against each other, which so small a cell can exaggerate.", "the_site_in_the_clean_stack_in_HSE06": {"atoms": [{"atom": "Si5", "bonds_angstrom": ["O 1.647", "O 1.661", "Si 2.338", "Si 2.353"], "bond_angles_degrees": [106.5, 106.8, 107.8, 109.9, 110.3, 115.4], "iao_charge": 1.08}]}, "band_edges_eV": {"HSE06": {"Si": {"valence": 0.0, "conduction": 1.13}, "amorphous SiO₂": {"valence": -3.86, "conduction": 3.61}}, "HISS": {"Si": {"valence": 0.0, "conduction": 1.41}, "amorphous SiO₂": {"valence": -4.37, "conduction": 4.17}}, "TASK": {"Si": {"valence": 0.0, "conduction": 1.0}, "amorphous SiO₂": {"valence": -3.65, "conduction": 4.84}}, "r²SCAN": {"Si": {"valence": 0.0, "conduction": 0.76}, "amorphous SiO₂": {"valence": -3.27, "conduction": 3.1}}, "G₀W₀ from HSE06, in the bulk crystal, on HSE06's scale, with no like correction to the defect's levels": {"known_error": "G₀W₀'s edges aren't shown to be better than the hybrids'. It has no vertex terms or vibrations, its gap of Si is 1.41 eV, or 26% over the 1.12 measured at room temperature, and a start from r²SCAN made seven crystals' gaps 6 to 15% narrower.", "Si": {"valence": -0.55, "conduction": 0.86}}}, "lowest held charges as the Fermi level rises through the gap of Si": {"HSE06": ["0", "−1"], "HISS": ["+1", "0", "−1"], "TASK": ["0", "−1"], "r²SCAN": ["0", "−1"]}, "charge_transition_levels": [{"charges": "+1/0", "eV": {"HSE06": -0.07, "HISS": 0.03, "TASK": -0.3, "r²SCAN": -0.25}, "against Si": {"under the valence edge": ["HSE06", "TASK", "r²SCAN"], "in the gap": ["HISS"]}, "in_HSE06": {"both_charges_can_be_the_lowest": true, "mass_weighted_distortion_angstrom_root_u": 2.4, "from the edges of Si, eV": {"over_valence": -0.07, "under_conduction": 1.2}, "from the edges of amorphous SiO₂, eV": {"over_valence": 3.78, "under_conduction": 3.69}, "eV in a cell of twice the area": -0.1}}, {"charges": "0/−1", "eV": {"HSE06": 0.38, "HISS": 0.72, "TASK": 0.22, "r²SCAN": 0.2}, "against Si": {"in the gap": ["HSE06", "HISS", "TASK", "r²SCAN"]}, "in_HSE06": {"both_charges_can_be_the_lowest": true, "mass_weighted_distortion_angstrom_root_u": 2.6, "from the edges of Si, eV": {"over_valence": 0.38, "under_conduction": 0.74}, "from the edges of amorphous SiO₂, eV": {"over_valence": 4.24, "under_conduction": 3.23}, "at the fixed atoms of charge 0": {"vertical_level_eV": 0.77, "relaxation_energy_eV": 0.39}, "eV in a cell of twice the area": 0.39}}, {"charges": "−1/−2", "eV": {"HSE06": 4.07, "HISS": 4.32, "TASK": 3.69, "r²SCAN": 3.53}, "against Si": {"over the conduction edge": ["HSE06", "HISS", "TASK", "r²SCAN"]}, "in_HSE06": {"both_charges_can_be_the_lowest": false, "mass_weighted_distortion_angstrom_root_u": 13.8, "note": "The two charges differ in their bonds, so the distortion and any relaxation energy include that rebonding, which may have a barrier.", "from the edges of Si, eV": {"over_valence": 4.07, "under_conduction": -2.95}, "from the edges of amorphous SiO₂, eV": {"over_valence": 7.93, "under_conduction": -0.46}, "at the fixed atoms of charge −2": {"vertical_level_eV": 0.62, "relaxation_energy_eV": 3.46}, "eV in a cell of twice the area": 4.07}}, {"charges": "−1/−3", "eV": {"HSE06": 2.76, "HISS": 3.07, "TASK": 2.55, "r²SCAN": 2.35}, "against Si": {"over the conduction edge": ["HSE06", "HISS", "TASK", "r²SCAN"]}, "in_HSE06": {"both_charges_can_be_the_lowest": true, "mass_weighted_distortion_angstrom_root_u": 13.9, "note": "The two charges differ in their bonds, so the distortion and any relaxation energy include that rebonding, which may have a barrier.", "from the edges of Si, eV": {"over_valence": 2.76, "under_conduction": -1.63}, "from the edges of amorphous SiO₂, eV": {"over_valence": 6.62, "under_conduction": 0.86}, "eV in a cell of twice the area": 2.75}}, {"charges": "−2/−3", "eV": {"HSE06": 1.44, "HISS": 1.82, "TASK": 1.41, "r²SCAN": 1.17}, "against Si": {"over the conduction edge": ["HSE06", "HISS", "TASK", "r²SCAN"]}, "in_HSE06": {"both_charges_can_be_the_lowest": false, "mass_weighted_distortion_angstrom_root_u": 3.2, "from the edges of Si, eV": {"over_valence": 1.44, "under_conduction": -0.32}, "from the edges of amorphous SiO₂, eV": {"over_valence": 5.3, "under_conduction": 2.17}, "at the fixed atoms of charge −3": {"vertical_level_eV": 1.14, "relaxation_energy_eV": 0.31}, "eV in a cell of twice the area": 1.43}}], "U = E(q+1) + E(q−1) − 2E(q), in eV, by q": {"0": {"HSE06": 0.46, "HISS": 0.68, "TASK": 0.53, "r²SCAN": 0.46}, "−1": {"HSE06": 3.69, "HISS": 3.61, "TASK": 3.46, "r²SCAN": 3.33}, "−2": {"HSE06": -2.63, "HISS": -2.5, "TASK": -2.27, "r²SCAN": -2.36}}, "charge_states": [{"charge": "+1", "formation_energy_eV": {"HSE06": 2.38, "HISS": 2.47, "r²SCAN": 2.27}, "in_HSE06": {"net_spin_moment_mu_B": 0, "atoms": [{"atom": "N259", "bonds_angstrom": {"Si2": 1.771, "Si14": 1.779, "Si22": 1.84}, "bond_angles_degrees": [110.5, 119.0, 129.4], "iao_charge": -1.05}, {"atom": "Si2", "bonds_angstrom": {"O204": 1.64, "O210": 1.653, "N259": 1.771, "Si12": 2.451}, "bond_angles_degrees": [103.7, 105.9, 110.4, 110.5, 113.2, 113.2], "iao_charge": 1.39, "iao_charge_in_the_clean_stack": 1.08}, {"atom": "Si14", "bonds_angstrom": {"O185": 1.68, "N259": 1.779, "Si25": 2.398, "Si15": 2.483}, "bond_angles_degrees": [95.4, 98.6, 101.6, 102.3, 125.6, 137.5], "iao_charge": 0.91, "iao_charge_in_the_clean_stack": -0.18}, {"atom": "Si22", "bonds_angstrom": {"N259": 1.84, "Si11": 2.382, "Si31": 2.428, "Si34": 2.43}, "bond_angles_degrees": [100.0, 100.4, 106.2, 109.8, 114.7, 124.5], "iao_charge": 0.4, "iao_charge_in_the_clean_stack": 0.0}, {"atom": "Si15", "bonds_angstrom": {"O178": 1.692, "Si24": 2.419, "Si4": 2.434, "Si14": 2.483}, "bond_angles_degrees": [94.2, 96.2, 101.0, 111.1, 115.8, 139.3], "iao_charge": 0.45, "iao_charge_in_the_clean_stack": -0.18}, {"atom": "Si26", "bonds_angstrom": {"Si18": 2.285, "Si38": 2.296, "Si35": 2.301}, "bond_angles_degrees": [112.2, 117.3, 124.9], "iao_charge": 0.2, "iao_charge_in_the_clean_stack": 0.0}], "new_bonds_angstrom": {"Si2–N259": 1.77, "Si14–Si15": 2.48, "Si14–O185": 1.68, "Si14–N259": 1.78, "Si15–O178": 1.69, "Si22–N259": 1.84}, "broken_bonds_angstrom": {"Si2–Si14": 3.21, "Si14–Si22": 2.97, "Si15–Si26": 3.91}, "largest_move_of_a_host_atom_angstrom": {"within 5 Å": 1.31, "beyond": 0.48}, "included_correction_for_periodic_images_eV": 0.01, "near_atoms_angstrom": {"N259": [-0.01, 0.0, 0.0], "Si14": [1.6, -0.75, 0.11], "Si2": [-0.55, 1.36, -1.01], "Si22": [-1.08, -0.56, 1.39], "O210": [-2.07, 0.97, -1.51], "O204": [0.43, 1.63, -2.3], "O185": [2.81, -0.65, -1.05], "Si25": [2.63, 0.56, 1.83], "Si15": [1.08, -3.15, -0.31], "O178": [0.15, -2.89, -1.71], "Si11": [-3.02, -1.52, 0.39], "Si12": [-0.56, 3.5, 0.18], "Si10": [-3.48, 0.32, -0.88], "Si31": [-1.73, 1.2, 2.93], "Si34": [-0.49, -2.31, 2.97], "O190": [-1.29, -1.45, -3.53], "Si21": [-2.38, 3.1, 1.66], "Si24": [-0.08, -4.13, 1.56], "Si35": [3.18, -1.17, 3.3], "Si26": [4.1, -2.95, 2.17], "Si4": [2.24, -5.21, -0.9], "Si18": [5.46, -2.28, 0.46], "Si38": [4.32, -4.93, 3.32]}}, "change of HSE06's formation energy in a cell of twice the area, eV": 0.07, "higher_forms_without_the_electronic_search": {"HSE06": [{"eV_higher": 0.11, "net_spin_moment_mu_B": 0, "new_bonds_angstrom": {"Si14–N259": 1.86, "Si15–O178": 1.64, "Si15–O185": 1.67, "Si15–N259": 1.73, "Si24–N259": 1.85}, "broken_bonds_angstrom": {"Si15–Si24": 3.09, "Si15–Si26": 3.79}}], "r²SCAN": [{"eV_higher": 0.1, "net_spin_moment_mu_B": 0, "new_bonds_angstrom": {"Si14–N259": 1.86, "Si15–O178": 1.65, "Si15–O185": 1.67, "Si15–N259": 1.73, "Si24–N259": 1.85}, "broken_bonds_angstrom": {"Si15–Si24": 3.09, "Si15–Si26": 3.75}}, {"eV_higher": 0.7, "net_spin_moment_mu_B": 0, "new_bonds_angstrom": {"Si2–N259": 1.64, "Si14–O185": 1.68, "Si14–N259": 1.62, "Si15–O178": 1.67, "Si15–O185": 1.64}, "broken_bonds_angstrom": {"Si2–Si14": 2.99, "Si6–O185": 3.8, "Si15–Si26": 3.89}}, {"eV_higher": 0.74, "net_spin_moment_mu_B": 0, "new_bonds_angstrom": {"Si14–O185": 1.7, "Si14–N259": 1.74, "Si15–O178": 1.68, "Si15–N259": 1.78, "Si22–N259": 1.83}, "broken_bonds_angstrom": {"Si14–Si22": 3.06, "Si15–Si26": 3.96}}]}}, {"charge": "0", "formation_energy_eV": {"HSE06": 2.3, "HISS": 2.51, "r²SCAN": 2.02}, "in_HSE06": {"net_spin_moment_mu_B": 1, "atoms": [{"atom": "N259", "bonds_angstrom": {"Si2": 1.765, "Si14": 1.787, "Si22": 1.841}, "bond_angles_degrees": [110.4, 118.7, 129.8], "iao_charge": -1.05}, {"atom": "Si26", "bonds_angstrom": {"Si18": 2.316, "Si38": 2.321, "Si35": 2.329}, "bond_angles_degrees": [105.6, 109.9, 116.4], "iao_charge": -0.04, "iao_charge_in_the_clean_stack": 0.0}, {"atom": "Si2", "bonds_angstrom": {"O204": 1.645, "O210": 1.654, "N259": 1.765, "Si12": 2.452}, "bond_angles_degrees": [103.7, 106.1, 109.8, 110.5, 113.2, 113.6], "iao_charge": 1.38, "iao_charge_in_the_clean_stack": 1.08}, {"atom": "Si14", "bonds_angstrom": {"O185": 1.681, "N259": 1.787, "Si25": 2.397, "Si15": 2.465}, "bond_angles_degrees": [95.5, 98.9, 101.5, 102.7, 125.4, 136.9], "iao_charge": 0.91, "iao_charge_in_the_clean_stack": -0.18}, {"atom": "Si22", "bonds_angstrom": {"N259": 1.841, "Si11": 2.38, "Si34": 2.431, "Si31": 2.431}, "bond_angles_degrees": [99.8, 100.5, 106.8, 109.3, 114.5, 124.5], "iao_charge": 0.4, "iao_charge_in_the_clean_stack": 0.0}, {"atom": "Si15", "bonds_angstrom": {"O178": 1.71, "Si24": 2.419, "Si4": 2.421, "Si14": 2.465}, "bond_angles_degrees": [93.8, 96.4, 100.5, 111.2, 115.4, 139.9], "iao_charge": 0.44, "iao_charge_in_the_clean_stack": -0.18}], "new_bonds_angstrom": {"Si2–N259": 1.77, "Si14–Si15": 2.47, "Si14–O185": 1.68, "Si14–N259": 1.79, "Si15–O178": 1.71, "Si22–N259": 1.84}, "broken_bonds_angstrom": {"Si2–Si14": 3.22, "Si14–Si22": 2.98, "Si15–Si26": 3.48}, "largest_move_of_a_host_atom_angstrom": {"within 5 Å": 1.3, "beyond": 0.33}, "hirshfeld_spins": {"Si26": 0.46}, "hyperfine_couplings_MHz": [{"atom": "Si26", "isotope": "Si-29", "isotropic": -195.9, "principal_values": [-314.6, -136.8, -136.2]}, {"atom": "Si15", "isotope": "Si-29", "isotropic": -111.2, "principal_values": [-112.8, -111.5, -109.2]}, {"atom": "Si29", "isotope": "Si-29", "isotropic": -23.6, "principal_values": [-34.4, -18.7, -17.7]}, {"atom": "Si18", "isotope": "Si-29", "isotropic": -4.5, "principal_values": [-9.4, -3.2, -1.0]}], "localised_orbitals": [{"eV": 0.8, "spin": "down", "filling": 0.0, "share_on_the_near_atoms": 0.65, "largest_shares": {"Si26": 0.36, "Si15": 0.06}}], "included_correction_for_periodic_images_eV": 0.0, "near_atoms_angstrom": {"N259": [0.0, 0.0, 0.0], "Si2": [-0.54, 1.35, -1.0], "Si14": [1.61, -0.77, 0.11], "Si22": [-1.07, -0.56, 1.39], "O210": [-2.07, 0.97, -1.51], "O204": [0.43, 1.63, -2.3], "O185": [2.82, -0.65, -1.05], "Si25": [2.64, 0.53, 1.85], "Si15": [1.11, -3.14, -0.31], "O178": [0.16, -2.9, -1.71], "Si11": [-3.02, -1.51, 0.41], "Si12": [-0.55, 3.5, 0.19], "Si10": [-3.47, 0.32, -0.87], "Si31": [-1.73, 1.19, 2.93], "Si34": [-0.48, -2.31, 2.97], "O190": [-1.28, -1.46, -3.54], "Si21": [-2.37, 3.09, 1.66], "Si24": [-0.06, -4.13, 1.57], "Si35": [3.22, -1.23, 3.26], "Si26": [3.77, -3.06, 1.94], "Si4": [2.24, -5.2, -0.89], "Si18": [5.42, -2.31, 0.5], "Si38": [4.32, -4.87, 3.28]}}, "change of HSE06's formation energy in a cell of twice the area, eV": 0.04, "higher_forms_without_the_electronic_search": {"r²SCAN": [{"eV_higher": 0.21, "net_spin_moment_mu_B": 1, "new_bonds_angstrom": {"Si14–N259": 1.85, "Si15–O178": 1.65, "Si15–O185": 1.67, "Si15–N259": 1.73, "Si24–N259": 1.85}, "broken_bonds_angstrom": {"Si15–Si24": 3.08, "Si15–Si26": 3.48, "Si24–Si33": 2.68}}, {"eV_higher": 0.8, "net_spin_moment_mu_B": 1, "new_bonds_angstrom": {"Si14–O185": 1.7, "Si14–N259": 1.74, "Si15–O178": 1.69, "Si15–N259": 1.78, "Si22–N259": 1.83}, "broken_bonds_angstrom": {"Si14–Si22": 3.06, "Si15–Si26": 3.65}}, {"eV_higher": 0.86, "net_spin_moment_mu_B": 1, "new_bonds_angstrom": {"Si14–N259": 1.81, "Si15–O178": 1.66, "Si15–O185": 1.67, "Si15–N259": 1.73, "Si24–Si41": 2.55, "Si34–N259": 1.79}, "broken_bonds_angstrom": {"Si15–Si24": 4.39, "Si15–Si26": 3.43, "Si34–Si41": 3.55}}]}}, {"charge": "−1", "formation_energy_eV": {"HSE06": 2.68, "HISS": 3.22, "r²SCAN": 2.22}, "in_HSE06": {"net_spin_moment_mu_B": 0, "atoms": [{"atom": "N259", "bonds_angstrom": {"Si2": 1.76, "Si14": 1.797, "Si22": 1.839}, "bond_angles_degrees": [110.1, 118.8, 130.2], "iao_charge": -1.05}, {"atom": "Si2", "bonds_angstrom": {"O204": 1.652, "O210": 1.656, "N259": 1.76, "Si12": 2.451}, "bond_angles_degrees": [103.8, 106.5, 109.1, 110.5, 113.1, 113.8], "iao_charge": 1.38, "iao_charge_in_the_clean_stack": 1.08}, {"atom": "Si14", "bonds_angstrom": {"O185": 1.684, "N259": 1.797, "Si25": 2.403, "Si15": 2.432}, "bond_angles_degrees": [95.7, 98.5, 101.0, 104.5, 125.4, 135.5], "iao_charge": 0.91, "iao_charge_in_the_clean_stack": -0.18}, {"atom": "Si22", "bonds_angstrom": {"N259": 1.839, "Si11": 2.382, "Si34": 2.432, "Si31": 2.433}, "bond_angles_degrees": [99.9, 100.9, 107.5, 108.9, 114.0, 124.4], "iao_charge": 0.4, "iao_charge_in_the_clean_stack": 0.0}, {"atom": "Si15", "bonds_angstrom": {"O178": 1.756, "Si4": 2.388, "Si24": 2.406, "Si14": 2.432}, "bond_angles_degrees": [93.6, 95.7, 99.4, 111.3, 114.6, 142.0], "iao_charge": 0.4, "iao_charge_in_the_clean_stack": -0.18}, {"atom": "Si26", "bonds_angstrom": {"Si38": 2.351, "Si18": 2.357, "Si35": 2.361}, "bond_angles_degrees": [96.0, 99.9, 104.9], "iao_charge": -0.26, "iao_charge_in_the_clean_stack": 0.0}], "new_bonds_angstrom": {"Si2–N259": 1.76, "Si14–Si15": 2.43, "Si14–O185": 1.68, "Si14–N259": 1.8, "Si15–O178": 1.76, "Si22–N259": 1.84}, "broken_bonds_angstrom": {"Si2–Si14": 3.23, "Si14–Si22": 2.98, "Si15–Si26": 3.06}, "largest_move_of_a_host_atom_angstrom": {"within 5 Å": 1.27, "beyond": 0.35}, "included_correction_for_periodic_images_eV": 0.06, "near_atoms_angstrom": {"N259": [0.0, 0.0, 0.02], "Si2": [-0.54, 1.35, -0.97], "Si14": [1.61, -0.79, 0.11], "Si22": [-1.07, -0.57, 1.39], "O210": [-2.07, 0.97, -1.49], "O204": [0.42, 1.63, -2.29], "O185": [2.83, -0.66, -1.04], "Si25": [2.65, 0.49, 1.87], "Si15": [1.16, -3.14, -0.28], "O178": [0.18, -2.9, -1.71], "Si11": [-3.03, -1.51, 0.43], "Si12": [-0.55, 3.5, 0.2], "Si10": [-3.47, 0.32, -0.85], "Si31": [-1.72, 1.19, 2.94], "Si34": [-0.45, -2.32, 2.98], "O190": [-1.28, -1.46, -3.54], "Si21": [-2.37, 3.09, 1.68], "Si24": [-0.01, -4.13, 1.58], "Si35": [3.26, -1.32, 3.21], "Si26": [3.46, -3.16, 1.74], "Si4": [2.23, -5.19, -0.89], "Si18": [5.35, -2.35, 0.58], "Si38": [4.3, -4.77, 3.22]}}, "change of HSE06's formation energy in a cell of twice the area, eV": 0.04, "higher_forms_without_the_electronic_search": {"r²SCAN": [{"eV_higher": 0.56, "net_spin_moment_mu_B": 0, "new_bonds_angstrom": {"Si14–N259": 1.82, "Si15–O178": 1.66, "Si15–O185": 1.67, "Si15–N259": 1.74, "Si24–N259": 1.84}, "broken_bonds_angstrom": {"Si15–Si24": 3.05, "Si15–Si26": 3.24, "Si24–Si33": 2.68}}, {"eV_higher": 0.99, "net_spin_moment_mu_B": 0, "new_bonds_angstrom": {"Si14–O185": 1.7, "Si14–N259": 1.74, "Si15–O178": 1.71, "Si15–N259": 1.8, "Si22–N259": 1.82}, "broken_bonds_angstrom": {"Si14–Si22": 3.05, "Si15–Si26": 3.26}}, {"eV_higher": 1.18, "net_spin_moment_mu_B": 0, "new_bonds_angstrom": {"Si14–N259": 1.8, "Si15–O178": 1.68, "Si15–O185": 1.68, "Si15–N259": 1.73, "Si24–Si41": 2.55, "Si34–N259": 1.78}, "broken_bonds_angstrom": {"Si15–Si24": 4.39, "Si15–Si26": 3.22, "Si34–Si41": 3.58}}, {"eV_higher": 1.25, "net_spin_moment_mu_B": 0, "new_bonds_angstrom": {"Si14–O185": 1.69, "Si14–N259": 1.74, "Si15–N259": 1.83, "Si22–N259": 1.81}, "broken_bonds_angstrom": {"Si14–Si22": 3.01}}, {"eV_higher": 2.85, "net_spin_moment_mu_B": 2, "new_bonds_angstrom": {"Si14–N259": 1.69, "Si15–O178": 1.68, "Si15–N259": 1.65}, "broken_bonds_angstrom": {"Si15–Si26": 3.55}}]}}, {"charge": "−2", "formation_energy_eV": {"HSE06": 6.76, "HISS": 7.55, "r²SCAN": 5.75}, "in_HSE06": {"net_spin_moment_mu_B": 1, "atoms": [{"atom": "N259", "bonds_angstrom": {"Si15": 1.636, "Si14": 1.659}, "bond_angles_degrees": [139.4], "iao_charge": -1.08}, {"atom": "Si26", "bonds_angstrom": {"Si18": 2.327, "Si35": 2.337, "Si38": 2.354}, "bond_angles_degrees": [105.6, 109.7, 111.5], "iao_charge": 0.01, "iao_charge_in_the_clean_stack": 0.0}, {"atom": "Si15", "bonds_angstrom": {"N259": 1.636, "O178": 1.699, "Si4": 2.392, "Si24": 2.485}, "bond_angles_degrees": [93.7, 99.4, 99.9, 110.5, 116.0, 137.0], "iao_charge": 0.96, "iao_charge_in_the_clean_stack": -0.18}], "new_bonds_angstrom": {"Si14–N259": 1.66, "Si15–O178": 1.7, "Si15–N259": 1.64}, "broken_bonds_angstrom": {"Si15–Si26": 3.39}, "largest_move_of_a_host_atom_angstrom": {"within 5 Å": 1.35, "beyond": 0.3}, "hirshfeld_spins": {"Si26": 0.45, "N259": 0.08, "Si38": 0.07}, "hyperfine_couplings_MHz": [{"atom": "Si26", "isotope": "Si-29", "isotropic": -379.8, "principal_values": [-491.8, -325.4, -322.1]}, {"atom": "Si49", "isotope": "Si-29", "isotropic": -36.1, "principal_values": [-46.1, -31.8, -30.5]}, {"atom": "Si38", "isotope": "Si-29", "isotropic": -32.8, "principal_values": [-43.3, -28.9, -26.3]}, {"atom": "N259", "isotope": "N-14", "isotropic": 20.3, "principal_values": [16.1, 16.7, 28.0]}], "localised_orbitals": [{"eV": 0.58, "spin": "up", "filling": 1.0, "share_on_the_near_atoms": 0.61, "largest_shares": {"Si26": 0.19, "N259": 0.14, "O185": 0.04, "Si24": 0.04}}, {"eV": 0.67, "spin": "up", "filling": 1.0, "share_on_the_near_atoms": 0.65, "largest_shares": {"N259": 0.18, "Si26": 0.12, "Si24": 0.07, "O185": 0.05}}, {"eV": 0.67, "spin": "down", "filling": 1.0, "share_on_the_near_atoms": 0.68, "largest_shares": {"N259": 0.24, "Si24": 0.1, "O185": 0.09, "Si22": 0.05}}], "included_correction_for_periodic_images_eV": 0.3, "near_atoms_angstrom": {"Si14": [0.74, -0.24, 0.49], "Si2": [-0.3, 1.41, -0.97], "N259": [1.46, -1.71, 0.22], "Si22": [-1.19, -0.68, 1.82], "O210": [-1.82, 0.87, -1.41], "O204": [0.48, 1.87, -2.36], "Si25": [2.45, 0.71, 1.79], "Si15": [1.08, -3.19, -0.38], "Si10": [-3.27, 0.28, -0.85], "Si11": [-3.01, -1.53, 0.53], "O178": [0.14, -3.03, -1.79], "Si12": [-0.56, 3.52, 0.26], "Si31": [-1.85, 1.2, 3.09], "Si34": [-0.59, -2.48, 3.16], "O190": [-1.22, -1.46, -3.59], "O185": [3.48, -1.21, -1.84], "Si21": [-2.42, 3.04, 1.69], "Si24": [-0.08, -4.16, 1.59], "Si35": [3.04, -1.17, 3.13], "Si26": [3.64, -3.03, 1.85], "Si4": [2.23, -5.21, -0.9], "Si18": [5.44, -2.34, 0.54], "Si38": [4.23, -4.81, 3.26]}}, "change of HSE06's formation energy in a cell of twice the area, eV": 0.04, "higher_forms_without_the_electronic_search": {"r²SCAN": [{"eV_higher": 0.66, "net_spin_moment_mu_B": 1, "new_bonds_angstrom": {"Si14–N259": 1.67, "Si15–N259": 1.67}}]}}, {"charge": "−3", "formation_energy_eV": {"HSE06": 8.2, "HISS": 9.37, "r²SCAN": 6.92}, "in_HSE06": {"net_spin_moment_mu_B": 0, "atoms": [{"atom": "N259", "bonds_angstrom": {"Si15": 1.627, "Si14": 1.639}, "bond_angles_degrees": [145.2], "iao_charge": -1.1}, {"atom": "Si15", "bonds_angstrom": {"N259": 1.627, "O178": 1.715, "Si4": 2.374, "Si24": 2.496}, "bond_angles_degrees": [91.3, 98.7, 103.6, 107.3, 115.3, 140.3], "iao_charge": 0.94, "iao_charge_in_the_clean_stack": -0.18}, {"atom": "Si26", "bonds_angstrom": {"Si38": 2.355, "Si18": 2.36, "Si35": 2.382}, "bond_angles_degrees": [95.5, 102.3, 102.5], "iao_charge": -0.21, "iao_charge_in_the_clean_stack": 0.0}], "new_bonds_angstrom": {"Si14–N259": 1.64, "Si15–O178": 1.72, "Si15–N259": 1.63}, "broken_bonds_angstrom": {"Si15–Si26": 3.17}, "largest_move_of_a_host_atom_angstrom": {"within 5 Å": 1.4, "beyond": 0.33}, "localised_orbitals": [{"eV": 0.98, "spin": "both", "filling": 1.0, "share_on_the_near_atoms": 0.66, "largest_shares": {"N259": 0.24, "Si24": 0.11, "Si22": 0.06, "O185": 0.05}}, {"eV": 1.21, "spin": "both", "filling": 1.0, "share_on_the_near_atoms": 0.62, "largest_shares": {"Si26": 0.29, "N259": 0.1, "Si38": 0.06}}], "included_correction_for_periodic_images_eV": 0.62, "near_atoms_angstrom": {"Si14": [0.7, -0.18, 0.46], "Si2": [-0.34, 1.47, -0.96], "N259": [1.37, -1.61, 0.01], "Si22": [-1.2, -0.68, 1.82], "O210": [-1.85, 0.91, -1.42], "O204": [0.45, 1.9, -2.36], "Si25": [2.44, 0.67, 1.79], "Si15": [1.08, -3.14, -0.43], "Si10": [-3.28, 0.3, -0.84], "Si11": [-3.02, -1.52, 0.54], "O178": [0.11, -3.09, -1.84], "Si12": [-0.58, 3.56, 0.26], "Si31": [-1.84, 1.2, 3.09], "Si34": [-0.57, -2.48, 3.17], "O190": [-1.23, -1.47, -3.61], "Si21": [-2.43, 3.05, 1.7], "O185": [3.65, -1.46, -1.86], "Si24": [-0.02, -4.13, 1.58], "Si35": [3.06, -1.29, 3.05], "Si26": [3.42, -3.22, 1.7], "Si4": [2.23, -5.17, -0.86], "Si18": [5.39, -2.41, 0.67], "Si38": [4.27, -4.77, 3.26]}}, "change of HSE06's formation energy in a cell of twice the area, eV": 0.03, "higher_forms_without_the_electronic_search": {"r²SCAN": [{"eV_higher": 0.46, "net_spin_moment_mu_B": 0, "new_bonds_angstrom": {"Si14–N259": 1.63, "Si15–N259": 1.64}}]}}], "agreement_of_the_functionals": {"formation_energies_of_one_sign": "5 of 5"}, "run_times": ["r²SCAN relaxation in our DFT code (258 atoms): 66 s on 16 vCPUs (AMD EPYC).", "search of the defect's forms with the learned potential PET-MAD, 2 runs (258 atoms): 635 to 858 s each on 16 vCPUs (AMD EPYC).", "r²SCAN single point with a search for lower states in our DFT code (258 atoms): 119 s on 16 vCPUs (AMD EPYC).", "r²SCAN rough single points on the proposed forms in our DFT code, 6 runs (258 atoms): 31 to 133 s each on 16 vCPUs (AMD EPYC 9755, Intel Xeon 6975P-C).", "r²SCAN relaxation in our DFT code, 50 runs (258 atoms): 12 to 38 s each on one H100.", "relaxations with a learned potential, and not DFT, 10 runs (258 atoms): 6 to 14 s each on one shared H100.", "r²SCAN single point with a search for lower states in our DFT code, 7 runs (258 atoms): 12 to 16 s each on one H100.", "HSE06 relaxation in our DFT code, 12 runs (258 to 516 atoms): 15 to 95 s each on one H100.", "HSE06 single point with a search for lower states in our DFT code (258 atoms): 34 s on one H200.", "HSE06 single point with a search for lower states in our DFT code, 8 runs (258 atoms): 35 to 112 s each on one H100.", "HISS single point with a search for lower states in our DFT code, 5 runs (258 atoms): 49 to 53 s each on one H100.", "HISS single point with a search for lower states in our DFT code (258 atoms): 60 s on one H200.", "TASK single point with a search for lower states in our DFT code, 5 runs (258 atoms): 12 to 16 s each on one H100.", "TASK single point with a search for lower states in our DFT code (258 atoms): 103 s on 16 vCPUs (AMD EPYC).", "HSE06 relaxation in our DFT code (516 atoms): 35 s on one H200."]}